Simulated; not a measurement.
{"formula": "Na3Sb", "space_group": "P6_3/mmc", "property": "the gap in a hybrid made for molecules, with unscreened exchange at long range", "method": {"name": "a long-range corrected hybrid, starting from the crystal as relaxed in r²SCAN+rVV10", "program": "dft", "settings": {"hybrid": "CAM-B3LYP"}, "run_in": "CAM-B3LYP", "as_run": ["The DFT code calculated the crystal as relaxed in r²SCAN+rVV10, with no atom moved, in CAM-B3LYP, which has 19% exact exchange at short range and 65% at long range, with parameters fitted to molecules."], "in_general": "CAM-B3LYP (Yanai et al., 2004) and LC-ωPBE (Vydrov and Scuseria, 2006) lack a crystal's screening. Spin–orbit coupling and zero-point motion are left out. Allowing for those, in our tests CAM-B3LYP's gaps were 1 to 3 eV too wide in semiconductors and main-group oxides, and LC-ωPBE's 4 to 5, reaching 5 and 7 with partly filled d shells. CAM-B3LYP was within about 1 eV in alkali halides and alkaline-earth fluorides. The DFT code gives the levels and the moments. Our own scripts find the band edges, taking levels between the k-mesh's points from a like hybrid of shorter range."}, "notes": ["The DFT code calculated the crystal as relaxed in r²SCAN+rVV10, with no atom moved, in CAM-B3LYP, which has 19% exact exchange at short range and 65% at long range, with parameters fitted to molecules."], "values": {"band_gap_by_CAM-B3LYP_in_eV": 3.33}, "structure": {"cell": {"a": 5.305, "c": 9.436}, "sites": [["Na", "2b", 0, 0, 0.25], ["Na", "4f", "1/3", "2/3", 0.5832], ["Sb", "2c", "1/3", "2/3", 0.25]], "relaxed_in": "r²SCAN+rVV10", "starting_structure": "a measured one from the Crystallography Open Database"}, "notes_on_the_results": {"notes": ["Band gap (CAM-B3LYP): 3.33 eV, direct, at Γ. r²SCAN+rVV10's own gap is 0.98 eV, and direct."]}, "run_times": {"this_calculation": ["CAM-B3LYP single point (8 atoms, 75 k-points): 17 s on 16 vCPUs (AMD EPYC).", "The DFT code, double-range-separated hybrid single point with band energies (8 atoms, 75 k-points, bands at 3 k-points): 41 s on 16 vCPUs (Intel Xeon).", "Together these used 15 vCPU-minutes."]}}